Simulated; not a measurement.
{"formula": "TiV3Fe4", "space_group": "P4/mmm", "property": "magnetic ground state among collinear orders", "method": {"name": "r²SCAN", "program": "dft", "known_error": "On metals of V to Ni other than oxides and halides in our tests, it told rightly whether a magnet has a net moment or is an antiferromagnet in 82 of 96, made strong magnets' net moments 14% too large on average, and gave moments to 13 of 22 that have no magnetic order. Its competing phases and elements may have used any of our builds. Put on one zero, their energies agreed within 0.13 meV per atom in nine of ten, but about one magnetic run in fifty ended in another state."}, "notes": ["The moments are spins alone, and a site's is that within a sphere whose radius is about 0.4 of its atom's shortest bond.", "A label such as V1 counts that element's sites, in the structure's order.", "The polarisation is averaged over about 0.1 eV.", "Moments that are too large can reverse the polarisation's sign, as they do in iron.", "r²SCAN puts the magnetic metals Cr, Fe and Co too low in energy beside many of their compounds, so one that has been made can seem unstable, most of all where that element is among its competing phases.", "In our tests r²SCAN made most magnetic metals' net moments too large, a few by over half. A weak moment can be several times too large, and even a large one may not be real."], "caution": "Some of these results are doubtful; see the notes after them.", "structure": {"cell": {"a": 2.949, "c": 11.867}, "sites": [["Ti", "1a", 0, 0, 0], ["V", "1b", 0, 0, 0.5], ["V", "2g", 0, 0, 0.2521], ["Fe", "2h", 0.5, 0.5, 0.1334], ["Fe", "2h", 0.5, 0.5, 0.3774]], "relaxed_in": "r²SCAN", "starting_structure": "a calculated one from the Alexandria database"}, "values": {"magnetic_order": "ferrimagnetic", "kind_of_order_is_decided_in_this_method": true, "net_moment_μB_per_formula_unit": 2.87, "magnetisation_T": 0.32, "site_moments_μB": {"Ti": -0.8, "V1": -1.35, "V2": -1.37, "Fe1": 2.21, "Fe2": 2.45}, "spin_polarisation_at_fermi_level_percent": 20, "list_of_orders": [{"order": "the ground state's order (spins opposed in all of the Fe1–V2 pairs at 2.52 Å, all of the Fe2–V1 pairs at 2.54 Å, all of the Fe2–V2 pairs at 2.56 Å and none of the Fe1–Fe1 pairs at 3.17 Å)", "energy_meV_per_magnetic_atom": 0}, {"order": "spins opposed in all of the Fe1–V2 pairs at 2.52 Å, all of the Fe2–V1 pairs at 2.54 Å, all of the Fe2–V2 pairs at 2.56 Å and all of the Fe1–Fe1 pairs at 3.17 Å", "energy_meV_per_magnetic_atom": 30}, {"order": "spins opposed in all of the Fe1–V2 pairs at 2.52 Å, all of the Fe2–V1 pairs at 2.54 Å, half of the Fe2–V2 pairs at 2.56 Å and all of the Fe1–Fe1 pairs at 3.17 Å (0.2 to 1.3 μB on V)", "energy_meV_per_magnetic_atom": 57}]}, "ground_state": {"method": "r²SCAN", "program": "dft", "energy_above_hull_meV_per_atom": 43}, "notes_on_the_results": {"notes": ["By their coarse meshes of k-points, the list's energies can be several meV off.", "Spins are opposed in all of the Fe1–V2 pairs at 2.52 Å and in all of the Fe2–V1 pairs at 2.54 Å.", "This is the lowest state found from 61 collinear starts. The list's distances and energies, per V or Fe atom, are from rougher runs with fewer k-points, on the structure relaxed from parallel spins. Some spins of a parallel start turned over by themselves, so there is no relaxed parallel state to compare with. The list leaves out further states, from +62 up."]}}